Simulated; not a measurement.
{"formula": "Na2Li6PtO6", "space_group": "R-3", "property": "relaxed structure and formation energy", "method": {"name": "r²SCAN", "program": "dft", "known_error": "On oxides and halides in our tests, it missed measured formation enthalpies by 0.07 eV per atom and volumes by 1% on average. Its competing phases and elements may have used any of our builds. Put on one zero, their energies agreed within 0.13 meV per atom in nine of ten, but about one magnetic run in fifty ended in another state."}, "notes": ["A learned potential took the relaxation's first steps, and DFT finished it. No distortion of lower symmetry was looked for, except any that an order of spins or orbitals brings, so the crystal may be unstable against one.", "The values with spin–orbit coupling rest on a further run, with no atom moved. All the others leave it out.", "The hull is built from a list of measured and predicted phases of these elements, in the same method. Most of those were relaxed by a learned potential and then loosely by DFT, which in a few left the potential's cell as it was.", "In our tests the cohesive energies of 22 transition metals missed by 0.4 eV per atom on average, and a compound carries its elements' errors in proportion.", "The formation energy is relative to bcc Na, bcc Li, fcc Pt and O₂ molecules.", "Our list of phases has no other structure of this formula, so none was compared.", "In our tests on compounds of Rh, Ir, Pd, Pt or Au with oxygen or a halogen, the gap in r²SCAN was typically 30 to 50% narrower than HSE06's, which may itself be too wide."], "values": {"formation_energy_eV_per_atom": -1.703, "energy_above_hull_meV_per_atom": 21, "cohesive_energy_eV_per_atom": 3.99, "band_gap_eV": 2.46, "gap_is_direct": true, "least_direct_gap_eV": 2.46, "density_g_per_cm3": 4.62, "volume_Å3_per_atom": 9.08, "magnetic_order": "none", "formation_energy_with_spin_orbit_eV_per_atom": -1.71, "band_gap_with_spin_orbit_eV": 2.42, "least_direct_gap_with_spin_orbit_eV": 2.42, "dimensions_of_bonding": 3, "is_polar": false, "nearest_neighbours_Å": {"Li–O": 1.9, "Pt–O": 2.09, "Na–O": 2.3}, "neighbours": {"Na": "6 O (3 at 2.30 and 3 at 2.38 Å) [NaO₆ octahedron, angles 82 to 94°]", "Li": "4 O at 1.90 to 2.00 Å [LiO₄ tetrahedron, angles 97 to 123°]", "Pt": "6 O at 2.09 Å [PtO₆ octahedron, angles 86 to 94°]", "O": "4 Li at 1.90 to 2.00 Å, 1 Pt at 2.09 Å and 2 Na at 2.30 and 2.38 Å"}, "shortest_distances_of_other_pairs_Å": {"Li–Li": 2.34, "Na–Li": 2.55, "Li–Pt": 2.7, "Na–Pt": 3.2, "Na–Na": 3.2}, "lowest_mixture_of_other_formulas": [{"formula": "Li2O", "space_group": "Fm-3m", "share_of_atoms": 0.6, "formation_energy_eV_per_atom": -1.982, "structure_is_from": "the Materials Project"}, {"formula": "Na2PtO3", "space_group": "Fddd", "share_of_atoms": 0.4, "formation_energy_eV_per_atom": -1.335, "structure_is_from": "the Materials Project"}], "energy_above_that_mixture_meV_per_atom": 21}, "structure": {"cell": {"a": 5.536, "c": 15.397}, "sites": [["Na", "6c", 0, 0, 0.335], ["Li", "18f", 0.0147, 0.3187, 0.213], ["Pt", "3a", 0, 0, 0], ["O", "18f", 0.0078, 0.3017, 0.0839]], "relaxed_in": "r²SCAN", "before_relaxation": {"source": "a calculated one, made by putting other elements into a structure from the Materials Project or the Crystallography Open Database and relaxing it with the learned potential PET-OMat", "space_group": "R-3", "cell": {"a": 5.623, "c": 15.533}, "sites": [["Na", "6c", 0, 0, 0.3352], ["Li", "18f", 0.0125, 0.3184, 0.2132], ["Pt", "3a", 0, 0, 0], ["O", "18f", 0.0082, 0.3008, 0.0841]]}}, "notes_on_the_results": {"notes": ["Through its 6 O, Na shares edges with 3 Na, 6 Li and 3 Pt, and corners with 12 Li. Through its 4 O, Li shares edges with 2 Na, 3 Li and 1 Pt, and corners with 4 Na, 6 Li (Li–O–Li 100 to 126°) and 2 Pt. Through its 6 O, Pt shares edges with 6 Na and 6 Li, and corners with 12 Li.", "No moments survive from a start with parallel spins.", "The band gap is direct, at the zone-boundary point k = (0, 0.5, 1). Here k is in the reciprocal axes of the conventional cell."]}, "run_times": {"relaxation_and_ground_state": ["The learned potential PET-MAD, first guess at the structure, which DFT may not use (15 atoms): 9 s on 4 vCPUs (Intel Xeon).", "r²SCAN single point, 3 runs (15 atoms): from 7 s (4×4×4 k-mesh) to 16 s (320 k-points) on 4 vCPUs (Intel Xeon), summing to 38 s.", "r²SCAN relaxation (15 atoms, 4×4×4 k-mesh, 6 steps): 25 s on 4 vCPUs (Intel Xeon).", "r²SCAN single point with band energies, 2 runs (15 atoms, 4×4×4 k-mesh): 14 s (bands at 9 k-points) and 15 s (bands at 88 k-points) on 4 vCPUs (Intel Xeon).", "r²SCAN+SOC single point with band energies (15 atoms, 4×4×4 k-mesh, bands at 8 k-points): 6 s on 16 vCPUs (Intel Xeon).", "Together these used 8.3 vCPU-minutes."]}}